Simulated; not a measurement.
{"formula": "MnMoO4", "space_group": "C2/m", "property": "band gap", "method": {"name": "HSE06, without phonons or spin–orbit coupling", "program": "dft", "known_error": "In our tests on 44 magnetic insulators of 3d metals, HSE06 missed the measured gap, mostly an edge of absorption, by 0.7 eV on average, and was usually too wide."}, "notes": ["Whether the gap is direct is judged in the zone of the magnetic cell, which is twice as large as the crystal's primitive cell and folds its bands.", "Excitations within a partly filled d shell can absorb light far below this gap.", "The remaining notes are on the crystal's structure and ground state.", "A real form can lie above another if it is made at high pressure or temperature. DFT can also misrank two forms, as r²SCAN puts rutile above anatase, and hcp Co above bcc.", "r²SCAN+U can choose the wrong magnetic order, or give one to a crystal that really has none."], "structure": {"cell": {"a": 10.531, "b": 9.528, "c": 7.174, "beta": 106.48}, "sites": [["Mn", "4g", 0, 0.1835, 0], ["Mn", "4i", 0.2058, 0, 0.3628], ["Mo", "4h", 0, 0.2501, 0.5], ["Mo", "4i", 0.2696, 0, 0.9057], ["O", "4i", 0.1424, 0, 0.0367], ["O", "4i", 0.1995, 0, 0.652], ["O", "8j", 0.0419, 0.1531, 0.3094], ["O", "8j", 0.1361, 0.348, 0.03], ["O", "8j", 0.1378, 0.3539, 0.6073]], "relaxed_in": "r²SCAN+U (U = 1.7 eV on Mn and 2.7 eV on Mo)", "starting_structure": "a measured one from the Crystallography Open Database"}, "values": {"band_gap_eV": 3.54, "gap_type": "indirect, but nearly direct", "least_direct_gap_eV": 3.56, "sizes_of_the_largest_moments_within_atomic_spheres_μB": {"Mn": 4.18}}, "ground_state": {"method": "r²SCAN+U", "program": "dft", "energy_above_hull_meV_per_atom": 17, "band_gap_eV": 2.66, "magnetic_order": "antiferromagnetic"}, "notes_on_the_results": {"notes": ["The remaining notes are on the crystal's structure and ground state.", "The crystal lies 17 meV per atom above another structure of this formula, one from the Materials Project in space group P2/c."]}, "run_times": {"this_property": ["HSE06 single point with band energies (48 atoms, 12 k-points, bands at 4 k-points, spin-polarised): 94 s on 32 vCPUs (Intel Xeon)."]}}